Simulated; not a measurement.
{"formula": "YMg3Au2", "space_group": "Pmc2_1", "property": "plasma frequency and Fermi velocity", "method": {"name": "r²SCAN", "program": "The DFT code and BoltzTraP2 26.3.1", "known_error": "In our tests on 28 metals, its plasma frequencies missed the measured ones by 13% in the median and were mostly too high, most of all in the magnets Fe and FeSn, at 1.7 and 2.6 times the measured."}, "notes": ["BoltzTraP2 interpolated the bands from 360 irreducible k-points. The sums over the Fermi surface are at 300 K, without spin–orbit coupling. The plasma frequency is Drude's, unscreened. All electrons are taken to have one mean free path λ, which isn't calculated. Correlations that make electrons heavier are left out."], "values": {"plasma_frequency_eV": 4.14, "rms_fermi_velocity_1e5_m_per_s": 5.53, "resistivity_times_mean_free_path_1e-16_ohm_m2": 17.1, "lowest_plasma_frequency_eV": 3.41, "highest_plasma_frequency_eV": 4.84, "resistivity_times_mean_free_path_along_best_axis_1e-16_ohm_m2": 12.6, "resistivity_times_mean_free_path_along_worst_axis_1e-16_ohm_m2": 25.1}, "structure": {"cell": {"a": 4.245, "b": 8.43, "c": 7.138}, "sites": [["Y", "2a", 0, 0.0831, 0], ["Mg", "2a", 0, 0.3189, 0.3886], ["Mg", "2b", 0.5, 0.1998, 0.669], ["Mg", "2b", 0.5, 0.4198, 0.0605], ["Au", "2a", 0, 0.3799, 0.7695], ["Au", "2b", 0.5, 0.1217, 0.2884]], "relaxed_in": "r²SCAN", "starting_structure": "a calculated one from the Alexandria database"}, "ground_state": {"method": "r²SCAN", "program": "dft", "energy_above_hull_meV_per_atom": 3, "magnetic_order": "none"}, "notes_on_the_results": {"notes": ["The plasma frequency is 4.84 eV along a, 4.04 along c and 3.41 along b, with a root mean square of 4.14. On their own k-mesh, these sums have 0.46 states per eV and atom at the Fermi level.", "The resistivity times λ is 12.6 × 10⁻¹⁶ Ω m² along a, 17.8 along c and 25.1 along b, with a harmonic mean of 17.1."]}, "run_times": {"this_property": ["r²SCAN single point with band energies, 5 runs (12 atoms, 168 k-points): from 17 s (bands at 69 k-points) to 31 s (bands at 320 k-points) on 16 vCPUs (AMD EPYC), summing to 2.0 min.", "BoltzTraP2, band interpolation and Boltzmann transport, 3 runs (12 atoms): from 5 s (7 bands, 69 irreducible k-points) to 6 s (8 bands, 156 irreducible k-points) on 4 vCPUs (AMD EPYC), summing to 16 s.", "Together these used 33 vCPU-minutes."]}}